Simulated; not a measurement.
{"formula": "MgV4O8", "space_group": "C2", "property": "magnetic ordering temperature, exchange couplings and magnons", "method": {"name": "r²SCAN+U (U = 1 eV on V) fit to collinear orders' energies, with a classical Monte Carlo", "program": "The DFT code and UppASD 6.0.2", "known_error": "On oxides and fluorides with a U it was mostly too low, and came within a quarter of the measured ordering temperature for 7 of 9 in our first test but only 1 of 11 in a second, where it gave 0.1 to 2 times the measured one, and it was far too high for a ferromagnetic iodide."}, "notes": ["The couplings are from the energies of collinear orders, with the relaxed crystal held. 24 runs were made, in cells of up to 26 atoms. The k-meshes have 64 to 125 points.", "The magnons are from linear spin-wave theory without anisotropy.", "The Curie–Weiss temperature is much rougher than an ordering temperature, and can have the wrong sign where couplings compete.", "A coupling's neighbours are the number of such pairs that an atom of its first site has, on average.", "With a U the couplings and magnons may still be too strong. Classical spins order too low, which can hide that in the temperature.", "An element's sites are numbered as they come in the structure.", "The remaining notes are on the crystal's structure and ground state.", "The crystal's structure is within 0.1 Å of space group Imm2.", "In our tests on oxides, the gap in r²SCAN with a U missed measured ones by 0.5 eV on average, and was about as often too wide as too narrow.", "r²SCAN+U can choose the wrong magnetic order, or give one to a crystal that really has none."], "caution": "Some of these results are doubtful; see the notes after them.", "values": {"neel_temperature_K": 68, "mean_field_temperature_K": 191, "curie_weiss_temperature_K": 44, "model_keeps_the_order": true, "magnon_bandwidth_meV": 138, "fastest_magnon_speed_km_per_s": 7.8, "slowest_magnon_speed_km_per_s": 3.3, "mean_spins_with_what_they_induce_μB": {"V1": 1.0, "V2": 2.0}, "chief_couplings": [{"pair": "V1–V2", "distance_Å": 2.82, "neighbours": 1, "spins": "parallel", "J_meV": 20.6}, {"pair": "V1–V2", "distance_Å": 2.82, "neighbours": 1, "spins": "parallel", "J_meV": 17.6}, {"pair": "V1–V2", "distance_Å": 5.11, "neighbours": 1, "spins": "opposed", "J_meV": 2.1}, {"pair": "V2–V2", "distance_Å": 2.95, "neighbours": 1, "spins": "opposed", "J_meV": -11.3}, {"pair": "V2–V2", "distance_Å": 3.14, "neighbours": 1, "spins": "parallel", "J_meV": -12.2}, {"pair": "V2–V2", "distance_Å": 5.01, "neighbours": 2, "spins": "opposed", "J_meV": -1.6}, {"pair": "V1–V1", "distance_Å": 2.97, "neighbours": 1, "spins": "parallel", "J_meV": 11.8}, {"pair": "V1–V1", "distance_Å": 3.0, "neighbours": 1, "spins": "opposed", "J_meV": -10.0}]}, "structure": {"cell": {"a": 8.502, "b": 7.995, "c": 5.974, "beta": 134.23}, "sites": [["Mg", "2a", 0, 0, 0], ["V", "4c", 0.0001, 0.3904, 0.7513], ["V", "4c", 0.2424, 0.1174, 0.7447], ["O", "4c", 0.0023, 0.1365, 0.7278], ["O", "4c", 0.0034, 0.6107, 0.2258], ["O", "4c", 0.2076, 0.3811, 0.2069], ["O", "4c", 0.222, 0.369, 0.7202]], "relaxed_in": "r²SCAN+U (U = 1 eV on V)", "starting_structure": "a calculated one from the Materials Project"}, "ground_state": {"method": "r²SCAN+U", "program": "dft", "energy_above_hull_meV_per_atom": 83, "magnetic_order": "antiferromagnetic"}, "notes_on_the_results": {"notes": ["They are fitted to E = −Σ J e·e over pairs of unit vectors, so a positive J favours parallel spins. There are 16 couplings, out to 5.1 Å, which take in those of longer bonds. Of the couplings, 8 are too small to tell from none, and taken as none. The fit misses the energies by 0.95 meV per spin, where those energies span 52 meV per spin. So large a misfit could hide weak couplings that matter, so the results are rough.", "All of one atom's couplings add up to: V1 +57.8, V2 +38.4 meV. In such a sum each counts as positive where it favours this order. In the model, parallel spins lie 10 meV per spin above this order, with the structure held.", "In the model this order is stable against every small turn, so no spiral, canting or other order lies lower.", "With the same couplings, quantum spins that all had one S would have mean-field and Curie–Weiss temperatures (S + 1)/S times as large as these classical ones. But the model's moments differ in size, and if the real spins do too, no such factor holds.", "The remaining notes are on the crystal's structure and ground state.", "The crystal's relaxation began in space group P1 with 13 atoms in the primitive cell, and ended within 0.03 Å of the higher symmetry of space group C2.", "Another structure of this formula, one from the Materials Project in space group C2/m, lies 16 meV per atom below the crystal."]}, "run_times": {"this_property": ["r²SCAN+U single point, 24 runs (spin-polarised): from 18 s (13 atoms, 5×5×5 k-mesh) to 51 s (26 atoms, 75 k-points) on 16 vCPUs (AMD EPYC), summing to 11 min.", "UppASD, classical Heisenberg Monte Carlo temperature scan with the model's ground state and spin waves (8 spins and 24 couplings per cell, supercells of some thousands of spins): 57 s on 16 vCPUs (AMD EPYC).", "Together these used 3.2 vCPU-hours."]}}